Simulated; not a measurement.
{"formula": "Ba3Sn2O7", "space_group": "I4/mmm", "property": "point defect", "of": {"defect": "Sb on Sn's site"}, "method": {"name": "HSE06 supercell at one k-point, with the atoms held where r²SCAN left them after a search in PBEsol, and corrected for its size", "program": "VASP 6.6.1, with our DFT code for the band gap and the permittivities, and pydefect 0.10.1 for the correction"}, "notes": ["Charges from +1 to −1 were calculated, in a supercell of 108 atoms whose images lie 12.4 Å apart. There, at one mean-value k-point, away from Γ, VASP relaxed ten defect structures with PBEsol, and then, with r²SCAN, the best at each charge that the defect held. A relaxation stops, often at its first step in the second functional, once it is predicted to gain under 4 meV more in the first or 8 meV in the second, and that gain is counted. One that runs out of steps may have up to 50 meV left. The size correction (after Kumagai and Oba) uses a static permittivity of 14.0 to 18.8 by axis.", "Only the nearest neighbours are listed, so longer bonds may be left out.", "The remaining notes are on the crystal's structure and ground state.", "The gap in r²SCAN is typically 20 to 30% too narrow, by our tests."], "caution": "Some of these results are doubtful; see the notes after them.", "structure": {"cell": {"a": 4.148, "c": 21.564}, "sites": [["Ba", "2a", 0, 0, 0], ["Ba", "4e", 0, 0, 0.1853], ["Sn", "4e", 0, 0, 0.4038], ["O", "2b", 0, 0, 0.5], ["O", "4e", 0, 0, 0.3084], ["O", "8g", 0, 0.5, 0.0952]], "relaxed_in": "r²SCAN", "starting_structure": "a calculated one from the Open Quantum Materials Database"}, "values": {"host_band_gap_eV": 3.54, "stable_charges": [1, 0], "transition_levels": [{"charges": "+1/0", "above_valence_band_eV": 3.52, "below_conduction_band_eV": 0.02, "kind": "shallow donor"}]}, "ground_state": {"method": "r²SCAN", "program": "our DFT code", "energy_above_hull_meV_per_atom": 0, "magnetic_order": "none"}, "notes_on_the_results": {"notes": ["VASP then ran HSE06 on two of the defect's structures and on the perfect cell, with the atoms held. Those are the states that were stable in r²SCAN or might become so, and the hybrid hasn't tested any other charge. The valence-band top is the perfect cell's highest level, moved by r²SCAN's step from its k-point to the true top, and the gap of 3.5 eV is HSE06's by our DFT code. These values leave out spin–orbit coupling, which hardly changes the ground state's gap.", "As the Fermi level rises through the gap, the defect's charge goes from +1 to 0. (+1/0) is shallow: no deeper state of its electron was found, and a hydrogen-like model with a calculated band mass of 0.37 free-electron masses binds it by roughly 0.017 eV. No negative state was found to be stable in the gap.", "Counting from the valence-band top, the study from r²SCAN's energies, in the same gap, has (+1/0) shallow, about 0.017 eV from the conduction-band bottom by a hydrogen-like model.", "At a charge of +1, it has 6 O at 2.01 Å, where Sn had 6 O at 2.07 Å.", "In HSE06 some of the charge is in a band at a charge of 0, so that state is left out.", "At a charge of −1 the extra electrons spread widely from each of the search's usual starting structures that settled in PBEsol, whose conduction band lies too low. So four distorted starting structures were relaxed again at a k-point where that band lies 0.77 eV higher. The lowest structure that kept those electrons localised gave no such state back at the usual k-point, with its atoms held. A DX centre isn't ruled out.", "These further numbers aren't settled. A state at a charge of 0 isn't counted, since some of the charge is in a band. If it is counted, then by HSE06's own states, at +1 and 0, (+1/0) lies 0.05 eV inside the conduction band. The energy of so spread an electron depends on the cell. At its one k-point, the perfect crystal's lowest empty level lies 0.39 eV above the conduction-band bottom, and the electron gains up to 0.08 eV by exchange with itself.", "A shallow level's depth isn't the hybrid's own, since the model takes its mass and permittivity from the study in r²SCAN. HSE06 often makes so wide a gap too narrow, by a few tenths of an eV or, in the widest, by over 2 eV, so levels may lie further from one edge or both than is given, and one just inside the true gap may be missed."], "on_the_method": {"known_error": "Twenty donors' levels were 0.13 eV from measured ones on average, but the eight deeper than 0.1 eV were 0.3 off and the worst 1.2."}}, "run_times": {"this_property": ["Our DFT code, r²SCAN single point (12 atoms, 64 k-points): 6 s on 4 vCPUs (Intel Xeon 6975P-C).", "Our DFT code, HSE06 single point with band energies (12 atoms, 64 k-points, bands at 1 k-point): 16 min on 16 vCPUs (Intel Xeon).", "Our DFT code, r²SCAN single point with band energies (12 atoms, 147 k-points, bands at 4 k-points): 6 s on 4 vCPUs (AMD EPYC).", "Our DFT code, r²SCAN DFPT Γ-point phonons, permittivity and Born charges with their ground state (12 atoms, 100 k-points, further k-points of its own for the field's response): 27 s on 16 vCPUs (AMD EPYC).", "pydefect, finite-size charge corrections, 13 runs: 2 to 3 s each on 4 vCPUs, summing to 33 s.", "Its runs, timed or not, include those on the perfect crystal, and the semilocal search for the defect's structures."]}}